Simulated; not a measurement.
{"formula": "K5PtAuO2", "space_group": "P4/mmm", "property": "relaxed structure and formation energy", "method": {"name": "r²SCAN+rVV10", "program": "our DFT code"}, "notes": ["A learned potential took the relaxation's first steps, and DFT finished it. No distortion of lower symmetry was looked for, except any that an order of spins or orbitals brings, so the crystal may be unstable against one.", "The hull is built from a list of measured and predicted phases of these elements, in the same method. Most of those were relaxed by a learned potential and then loosely by DFT, which in a few left the potential's cell as it was.", "In our tests the cohesive energies of 22 transition metals missed by 0.4 eV per atom on average, and a compound carries its elements' errors in proportion.", "A label such as K1 counts that element's sites, in the structure's order.", "The formation energy is relative to bcc K, fcc Pt, fcc Au and O₂ molecules.", "Our list of phases has no other structure of this formula, so none was compared."], "caution": "Some of these results are doubtful; see the notes after them.", "values": {"formation_energy_eV_per_atom": -0.819, "energy_above_hull_meV_per_atom": 86, "cohesive_energy_eV_per_atom": 3.07, "band_gap_eV": 0.07, "gap_is_direct": false, "least_direct_gap_eV": 0.13, "density_g_per_cm3": 4.14, "volume_Å3_per_atom": 27.62, "magnetic_order": "none", "formation_energy_with_spin_orbit_eV_per_atom": -0.796, "band_gap_with_spin_orbit_eV": 0.0, "states_at_fermi_level_with_spin_orbit_per_eV_per_atom": null, "dimensions_of_bonding": 3, "is_polar": false, "nearest_neighbours_Å": {"Pt–O": 2.04, "K–O": 2.49, "K–Au": 3.7}, "neighbours": {"K1": "2 O at 2.49 Å (180° apart), 4 Au at 3.70 Å and 8 K at 3.71 Å", "K2": "2 O at 2.62 Å (174° apart), 2 Pt at 3.24 Å, 6 K (4 at 3.70 and 2 at 3.71 Å) and 2 Au at 3.71 Å", "Pt": "2 O at 2.04 Å (180° apart)", "Au": "12 K (4 at 3.70 and 8 at 3.71 Å) [cuboctahedron]", "O": "1 Pt at 2.04 Å and 5 K (1 at 2.49 and 4 at 2.62 Å) [OPtK₅ octahedron]"}, "lowest_mixture_of_other_formulas": [{"formula": "K2O", "space_group": "Fm-3m", "share_of_atoms": 0.641, "formation_energy_eV_per_atom": -1.214, "structure_is_from": "the Materials Project"}, {"formula": "K2PtAu3", "space_group": "R-3m", "share_of_atoms": 0.214, "formation_energy_eV_per_atom": -0.301, "structure_is_from": "Alexandria"}, {"formula": "K7Pt12", "space_group": "P-1", "share_of_atoms": 0.119, "formation_energy_eV_per_atom": -0.268, "structure_is_from": "our own calculations"}, {"formula": "K3AuO2", "space_group": "P4_12_12", "share_of_atoms": 0.025, "formation_energy_eV_per_atom": -1.182, "structure_is_by_analogy": true}], "energy_above_that_mixture_meV_per_atom": 86}, "structure": {"cell": {"a": 5.235, "c": 9.071}, "sites": [["K", "1a", 0, 0, 0], ["K", "4i", 0, 0.5, 0.2891], ["Pt", "1b", 0, 0, 0.5], ["Au", "1c", 0.5, 0.5, 0], ["O", "2g", 0, 0, 0.275]], "relaxed_in": "r²SCAN+rVV10", "before_relaxation": {"source": "a calculated one from the Alexandria database", "space_group": "P4/mmm", "cell": {"a": 5.385, "c": 9.228}, "sites": [["K", "1a", 0, 0, 0], ["K", "4i", 0, 0.5, 0.2884], ["Pt", "1b", 0, 0, 0.5], ["Au", "1c", 0.5, 0.5, 0], ["O", "2g", 0, 0, 0.2779]]}}, "notes_on_the_results": {"notes": ["The values with spin–orbit coupling rest on a further run, with no atom moved. All the others leave it out. In our tests on six compounds, our DFT code and VASP differed by 0.01 eV per atom on average in the coupling's effect on the formation energy. The states vary steeply with energy near the Fermi level, so their average can be far from the density at that level itself.", "With a gap as narrow as this crystal's, r²SCAN+rVV10 can put the wrong valley lowest, as it does in Ge.", "No lower state came from starting with parallel or opposed spins.", "The band gap is indirect, from R to X. The least direct gap lies at R.", "With spin–orbit coupling it has no gap, as the valence and conduction bands touch.", "In r²SCAN+rVV10, a gap as narrow as this crystal's is often half the real one, or less."], "on_the_method": {"known_error": "On compounds with a large volume per atom in our tests, it missed measured formation enthalpies by 0.06 eV per atom and volumes by 1.7% on average. Its competing phases and elements may have used any of our builds. Put on one zero, their energies agreed within 0.13 meV per atom in nine of ten, but about one magnetic run in fifty ended in another state."}}, "run_times": {"relaxation_and_ground_state": ["The learned potential PET-MAD, first guess at the structure, which DFT may not use (9 atoms): 8 s on 4 vCPUs (AMD EPYC).", "Our DFT code, r²SCAN+rVV10 single point, 8 runs (9 atoms): from 9 s (150 k-points, light settings) to 28 s (128 k-points, spin-polarised, light settings) on 4 vCPUs (Intel Xeon), summing to 2.5 min.", "Our DFT code, r²SCAN+rVV10 single point, 4 runs (18 atoms, spin-polarised, light settings): from 8 s to 16 s (both of those: 64 k-points) on 16 vCPUs, summing to 51 s.", "Our DFT code, r²SCAN+rVV10 relaxation (9 atoms, 72 k-points, 4 steps): 22 s on 4 vCPUs (Intel Xeon).", "Our DFT code, r²SCAN+rVV10 single point with band energies (9 atoms, 192 k-points, bands at 109 k-points): 8 s on 16 vCPUs (Intel Xeon).", "Our DFT code, r²SCAN+rVV10 single point with band energies, 2 runs (9 atoms, 192 k-points, bands at 27 k-points): 23 to 29 s each on 4 vCPUs (Intel Xeon).", "Our DFT code, r²SCAN+rVV10+SOC single point with band energies (9 atoms, 128 k-points, bands at 11 k-points): 7 s on 16 vCPUs (AMD EPYC).", "Our DFT code, r²SCAN+rVV10+SOC single point with density of states (9 atoms, 72 k-points, 576-point k-mesh for the density of states): 73 s on 16 vCPUs (Intel Xeon).", "Together these used 53 vCPU-minutes."]}}